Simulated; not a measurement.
{"formula": "NaYbS2", "space_group": "R-3m", "property": "formation and cohesive energy", "units": {"formation energy": "eV per atom", "cohesive energy": "eV per atom"}, "notes": ["The measured volume is a single paper's, mostly at room temperature, and other papers' can differ from it by 1 or 2%.", "These energies are for 0 K, without zero-point motion, and without spin–orbit coupling unless their method names it.", "The starting structure is a measured one from the Crystallography Open Database, with 4 atoms in the primitive cell.", "Each ground state has the lowest of a few collinear magnetic orders, which needn't be the real crystal's.", "A method without structure_from relaxed the crystal itself. Its time sums all of its runs on this crystal, with any search of magnetic orders. A method with structure_from starts from that ground state, whose runs its time leaves out, and so does one with relaxed_again_from, which then relaxes the crystal by its own method. Runs on elements and free atoms, which many crystals share, are mostly left out too. Machines differ, so like runs' times can differ severalfold. K-points are counted before symmetry."], "notes_on_several_methods": [{"methods": ["LDA", "BLYP", "PBE", "PBEsol", "revPBE", "RPBE", "BEEF-vdW", "optB86b-vdW", "optB88-vdW", "PBE+D3", "rev-vdW-DF2", "revPBE+D3", "rVV10", "vdW-DF-cx", "vdW-DF2", "vdW-DF3-opt2", "LAK", "MS2", "revTPSS", "r²SCAN in our DFT code", "r²SCAN in VASP 6.6.1", "r²SCAN+D3", "r²SCAN+D4", "r²SCAN+rVV10", "r²SCAN+rVV10, corrected for spin–orbit coupling", "r²SCAN, corrected for spin–orbit coupling"], "note": "The ground state's runs didn't search the filling of the open d or f shell, so a state of lower energy, perhaps with a gap, may have been missed."}, {"methods": ["r²SCAN", "r²SCAN+D3", "r²SCAN+D4", "r²SCAN+rVV10", "r²SCAN+rVV10, corrected for spin–orbit coupling", "r²SCAN, corrected for spin–orbit coupling"], "note": "r²SCAN binds trivalent Yb too weakly, by about 0.6 eV for each Yb atom beyond its usual error, and a compound of divalent Yb too weakly as well, in our tests against measurement. It also puts Yb's filled 4f levels too high, which narrows the gap of a compound of divalent Yb or closes it."}], "calculated": {"the local density approximation": [{"method": "LDA", "program": "our DFT code", "notes": ["Its PAW files were made for PBE, and in tests two programs' LDA formation energies typically differed by 0.01 eV per atom, and by 0.02 in oxides."], "values": {"formation energy": -1.657}, "volume_above_measured_percent": -5.3, "magnetic_order": "antiferromagnetic, undecided", "vCPU_hours": 1.3, "longest_run": "Our DFT code, LDA relaxation (4 atoms, 500 k-points, spin-polarised, 7 steps): 1.8 min on 4 vCPUs (Intel Xeon)"}], "GGAs": [{"method": "BLYP", "program": "our DFT code", "values": {"formation energy": -1.651}, "volume_above_measured_percent": 9.2, "magnetic_order": "antiferromagnetic, undecided", "vCPU_hours": 0.75, "longest_run": "Our DFT code, BLYP relaxation (4 atoms, 500 k-points, spin-polarised, 6 steps): 61 s on 4 vCPUs (AMD EPYC)"}, {"method": "PBE", "program": "VASP 6.6.1", "values": {"formation energy": -1.57}, "volume_above_measured_percent": 4.1, "magnetic_order": "antiferromagnetic, undecided"}, {"method": "PBE", "program": "our DFT code", "values": {"formation energy": -1.571}, "volume_above_measured_percent": 4.0, "magnetic_order": "antiferromagnetic, undecided", "vCPU_hours": 0.75, "longest_run": "Our DFT code, PBE relaxation (4 atoms, 500 k-points, spin-polarised, 6 steps): 1.7 min on 4 vCPUs (Intel Xeon)"}, {"method": "PBEsol", "program": "our DFT code", "values": {"formation energy": -1.607}, "volume_above_measured_percent": -0.9, "magnetic_order": "antiferromagnetic, undecided", "vCPU_hours": 1.1, "longest_run": "Our DFT code, PBEsol relaxation (4 atoms, 500 k-points, spin-polarised, 6 steps): 1.7 min on 4 vCPUs (Intel Xeon)"}, {"method": "PBEsol", "program": "VASP 6.6.1", "values": {"formation energy": -1.608}, "volume_above_measured_percent": -0.8, "magnetic_order": "antiferromagnetic, undecided"}, {"method": "revPBE", "program": "our DFT code", "values": {"formation energy": -1.507}, "volume_above_measured_percent": 7.9, "magnetic_order": "antiferromagnetic, undecided", "vCPU_hours": 0.87, "longest_run": "Our DFT code, revPBE single point (8 atoms, 196 k-points, spin-polarised, light settings): 76 s on 4 vCPUs (Intel Xeon)"}, {"method": "RPBE", "program": "our DFT code", "values": {"formation energy": -1.495}, "volume_above_measured_percent": 9.0, "magnetic_order": "antiferromagnetic, undecided", "vCPU_hours": 1.0, "longest_run": "Our DFT code, RPBE relaxation (4 atoms, 500 k-points, spin-polarised, 6 steps): 1.7 min on 4 vCPUs (Intel Xeon)"}], "GGAs with dispersion forces": [{"method": "BEEF-vdW", "program": "VASP 6.6.1", "values": {"formation energy": -1.589}, "volume_above_measured_percent": 5.7, "magnetic_order": "antiferromagnetic, undecided"}, {"method": "optB86b-vdW", "program": "VASP 6.6.1", "values": {"formation energy": -1.679}, "volume_above_measured_percent": 0.7, "magnetic_order": "antiferromagnetic, undecided"}, {"method": "optB88-vdW", "program": "VASP 6.6.1", "values": {"formation energy": -1.729}, "volume_above_measured_percent": 1.9, "magnetic_order": "antiferromagnetic, undecided"}, {"method": "PBE+D3", "program": "our DFT code", "values": {"formation energy": -1.669}, "volume_above_measured_percent": -1.6, "magnetic_order": "antiferromagnetic, undecided", "vCPU_hours": 1.1, "longest_run": "Our DFT code, PBE+D3 single point (8 atoms, 196 k-points, spin-polarised, light settings): 70 s on 4 vCPUs (Intel Xeon)"}, {"method": "rev-vdW-DF2", "program": "VASP 6.6.1", "values": {"formation energy": -1.666}, "volume_above_measured_percent": 1.0, "magnetic_order": "antiferromagnetic, undecided"}, {"method": "revPBE+D3", "program": "our DFT code", "values": {"formation energy": -1.711}, "volume_above_measured_percent": -2.9, "magnetic_order": "antiferromagnetic, undecided", "vCPU_hours": 1.3, "longest_run": "Our DFT code, revPBE+D3 single point (8 atoms, 100 k-points, spin-polarised, light settings): 74 s on 4 vCPUs (Intel Xeon)"}, {"method": "rVV10", "program": "VASP 6.6.1", "values": {"formation energy": -1.679}, "volume_above_measured_percent": 3.0, "magnetic_order": "ferromagnetic, undecided"}, {"method": "vdW-DF-cx", "program": "VASP 6.6.1", "values": {"formation energy": -1.663}, "volume_above_measured_percent": 0.5, "magnetic_order": "antiferromagnetic, undecided"}, {"method": "vdW-DF2", "program": "VASP 6.6.1", "values": {"formation energy": -1.755}, "volume_above_measured_percent": 8.9, "magnetic_order": "ferromagnetic, undecided"}, {"method": "vdW-DF3-opt2", "program": "VASP 6.6.1", "values": {"formation energy": -1.669}, "volume_above_measured_percent": 0.2, "magnetic_order": "antiferromagnetic, undecided"}], "meta-GGAs": [{"method": "LAK", "program": "VASP 6.6.1", "values": {"formation energy": -1.927}, "volume_above_measured_percent": 2.4, "magnetic_order": "antiferromagnetic, undecided"}, {"method": "MS2", "program": "VASP 6.6.1", "notes": ["In our tests on magnetic metals, MS2's runs in VASP on one structure settled in states up to 0.17 eV per atom apart."], "values": {"formation energy": -1.798}, "volume_above_measured_percent": 0.5, "magnetic_order": "antiferromagnetic"}, {"method": "revTPSS", "program": "VASP 6.6.1", "notes": ["In our tests this functional took one or more elements, which it isn't run on, to energies that seem too low by over 0.1 eV per atom. A compound could do the same."], "values": {"formation energy": -1.707}, "volume_above_measured_percent": 2.0, "magnetic_order": "ferromagnetic, undecided"}, {"method": "r²SCAN", "program": "our DFT code", "values": {"formation energy": -1.904, "cohesive energy": 4.16}, "volume_above_measured_percent": 1.5, "magnetic_order": "antiferromagnetic", "vCPU_hours": 6.3, "longest_run": "Our DFT code, r²SCAN relaxation (16 atoms, 784 k-points, spin-polarised, 4 steps): 6.7 min on 16 vCPUs (AMD EPYC)"}, {"method": "r²SCAN", "program": "VASP 6.6.1", "values": {"formation energy": -1.917, "cohesive energy": 4.17}, "volume_above_measured_percent": 0.9, "magnetic_order": "antiferromagnetic"}, {"method": "r²SCAN+D3", "program": "our DFT code", "values": {"formation energy": -1.946}, "volume_above_measured_percent": -1.0, "magnetic_order": "antiferromagnetic", "vCPU_hours": 5.3, "longest_run": "Our DFT code, r²SCAN+D3 relaxation (16 atoms, 784 k-points, spin-polarised, 4 steps): 4.5 min on 16 vCPUs (AMD EPYC)"}, {"method": "r²SCAN+D4", "program": "our DFT code", "values": {"formation energy": -1.921}, "volume_above_measured_percent": 0.2, "magnetic_order": "antiferromagnetic", "vCPU_hours": 7.4, "longest_run": "Our DFT code, r²SCAN+D4 single point (16 atoms, 784 k-points, spin-polarised): 7.5 min on 16 vCPUs (Intel Xeon)"}, {"method": "r²SCAN+rVV10", "program": "our DFT code", "values": {"formation energy": -1.925, "cohesive energy": 4.31}, "volume_above_measured_percent": -0.3, "magnetic_order": "antiferromagnetic", "vCPU_hours": 3.4, "H100_GPU_hours": 0.037, "longest_run": "Our DFT code, r²SCAN+rVV10 single point with density of states (8 atoms, 135 k-points, 1,080-point k-mesh for the density of states, spin-polarised): 3.3 min on 4 vCPUs (Intel Xeon Platinum 8259CL)"}, {"method": "r²SCAN+rVV10, corrected for spin–orbit coupling", "program": "our DFT code", "structure_from": "r²SCAN+rVV10", "spin_orbit_shift_from": {"formation energy": "r²SCAN+rVV10+SOC in our DFT code"}, "values": {"formation energy": -1.949}, "H100_GPU_hours": 0.0062, "longest_run": "Our DFT code, r²SCAN+rVV10+SOC single point with density of states (8 atoms, 135 k-points, 1,080-point k-mesh for the density of states): 22 s on one H100 GPU"}, {"method": "r²SCAN, corrected for spin–orbit coupling", "program": "our DFT code", "structure_from": "r²SCAN", "spin_orbit_shift_from": {"formation energy": "r²SCAN+SOC in our DFT code"}, "values": {"formation energy": -1.929}, "vCPU_hours": 1.7, "longest_run": "Our DFT code, r²SCAN+SOC single point with density of states (16 atoms, 60 k-points, 480-point k-mesh for the density of states): 6.4 min on 16 vCPUs (AMD EPYC)"}], "hybrid functionals": [{"method": "B3LYP", "program": "our DFT code", "values": {"formation energy": -1.857}, "volume_above_measured_percent": 5.2, "magnetic_order": "antiferromagnetic", "vCPU_hours": 40, "longest_run": "Our DFT code, B3LYP relaxation (16 atoms, 64 k-points, spin-polarised, 6 steps): 29 min on 32 vCPUs (AMD EPYC)"}, {"method": "HSE06", "program": "our DFT code", "values": {"formation energy": -1.84}, "volume_above_measured_percent": 1.6, "magnetic_order": "antiferromagnetic", "vCPU_hours": 39, "longest_run": "Our DFT code, HSE06 single point with band energies (16 atoms, 48 k-points, bands at 4 k-points, spin-polarised): 36 min on 16 vCPUs (Intel Xeon)"}, {"method": "HSE06+D3", "program": "our DFT code", "values": {"formation energy": -1.987}, "volume_above_measured_percent": -4.6, "magnetic_order": "antiferromagnetic", "vCPU_hours": 14, "H100_GPU_hours": 0.037, "longest_run": "Our DFT code, HSE06+D3 relaxation (8 atoms, 128 k-points, spin-polarised, 5 steps): 14 min on 16 vCPUs (AMD EPYC)"}, {"method": "HSEsol", "program": "our DFT code", "values": {"formation energy": -1.872}, "volume_above_measured_percent": -1.2, "magnetic_order": "antiferromagnetic", "vCPU_hours": 35, "longest_run": "Our DFT code, HSEsol relaxation (16 atoms, 64 k-points, spin-polarised, 5 steps): 27 min on 32 vCPUs (Intel Xeon)"}, {"method": "PBE0", "program": "our DFT code", "values": {"formation energy": -1.862}, "volume_above_measured_percent": 1.5, "magnetic_order": "antiferromagnetic", "vCPU_hours": 55, "longest_run": "Our DFT code, PBE0 relaxation (16 atoms, 64 k-points, spin-polarised, 5 steps): 47 min on 32 vCPUs (AMD EPYC)"}, {"method": "r²SCAN0", "program": "our DFT code", "values": {"formation energy": -2.148}, "volume_above_measured_percent": 0.5, "magnetic_order": "antiferromagnetic, undecided", "vCPU_hours": 59, "longest_run": "Our DFT code, r²SCAN0 single point (16 atoms, 64 k-points, spin-polarised): 40 min on 32 vCPUs (Intel Xeon)"}, {"method": "r²SCANh", "program": "our DFT code", "values": {"formation energy": -1.996}, "volume_above_measured_percent": 0.8, "magnetic_order": "antiferromagnetic", "vCPU_hours": 43, "longest_run": "Our DFT code, r²SCANh relaxation (16 atoms, 64 k-points, spin-polarised, 4 steps): 28 min on 32 vCPUs (Intel Xeon)"}, {"method": "HSE06, corrected for spin–orbit coupling", "program": "our DFT code", "structure_from": "HSE06", "spin_orbit_shift_from": {"formation energy": "r²SCAN+SOC in our DFT code"}, "values": {"formation energy": -1.866}, "vCPU_hours": 2.7, "longest_run": "Our DFT code, r²SCAN+SOC single point with density of states (16 atoms, 60 k-points, 480-point k-mesh for the density of states): 10 min on 16 vCPUs (Intel Xeon)"}]}, "without_a_value": [{"methods": ["AM05 in VASP"], "why": "It ran, and gave no value of this that we count. Its report says: Elemental S couldn't be calculated in AM05, so there is no formation energy."}, {"methods": ["SCAN in VASP"], "why": "It gave no result. It was stopped before it finished."}, {"methods": ["r²SCAN-L in VASP", "OFR2 in VASP"], "why": "It gave no result. The electrons did not reach self-consistency."}]}